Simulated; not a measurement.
{"film": "amorphous In–Ga–Zn oxide (In:Ga:Zn = 2:1:2)", "defect": "one added H", "method": "Plane-wave PAW DFT in VASP 6.6.1, with the potentials In_d, Ga_d_GW, Zn, O and H, at 450 eV, in a periodic amorphous cell of about 72 metal atoms, made self-consistent at the one k-point (¼, ¼, ¼). Each run begins with a rough one in PBEsol, which in a charged cell gives a BRMIX warning, as it starts from neutral atoms. Every run is a single point at a structure that r²SCAN relaxed in our DFT code, in a cell that a learned potential had quenched. A defect's structure is a minimum from a search about one site. It needn't be the lowest there, nor its charge the stable one. The cell has one defect for about 100 O, and a uniform background cancels any charge. Its O are matched to the perfect film's by the least movement, which also names any vacant site, and a distance from the defect is from the nearest of that site and its H. r²SCAN and LAK are meta-GGAs, and HSE06 is a screened hybrid. A shift is a core electron's binding energy, as XPS sees it, less its element's mean in the perfect cell. An initial-state shift has no hole, and is that of the depth of r²SCAN's 1s level, for the metals too. A shift with the hole comes from the cost in total energy of taking an electron from one atom's O 1s, In 3d, Ga 2p or Zn 2p shell and out of the cell, while the valence electrons relax, without spin, and the atoms and the other core electrons are held. That cost less the 1s level's depth is set against its mean over eight O, or two atoms of that metal, drawn at random from the perfect cell, and the difference is added to the initial-state shift. A defect's cell is aligned with the perfect one on the levels of the half of the atoms that lie furthest from the defect. The atoms described are any hydroxyl's O, the nearest metal to any H on metal and, where electrons are trapped, the nearby metal or pair of metals whose spheres gain most s electrons in r²SCAN. Beside an H, those must also match the metals that hold the electrons in our DFT code. If that leaves no O or no metal, the most changed one is added, which is that within 4 Å whose 1s level the defect moves most, up or down. In, Ga and Zn count as bonded to O within 2.65, 2.35 and 2.5 Å, and to H within 2.45, 2.2 and 2.25, and H to O within 1.3.", "film's_making": "The film is modelled by 7 cubic, periodic and stoichiometric cells of 161 atoms, with no surface and no hydrogen of their own. A learned potential cooled each from a melt, at 10 K/ps from 1,900 to 700 K, at no pressure. 1 more of this film's cells was dropped for beginning to crystallise. r²SCAN relaxed the cells to zero pressure, though a cube keeps a shear stress of about 1 GPa, and aged them: it put a vacancy (neutral, and +2) or a proton at each O, or a hydride beside each metal atom, relaxed, undid that and relaxed again, and kept any form that was over 0.04 eV lower with no O–O or metal–metal bond. A wider search can still find lower ones. A sputtered or ALD film isn't made so, and its structure may differ.", "known_errors": "An initial-state shift can have the wrong sign beside a defect: in our first 450 or so defects, r²SCAN's hole added 0.4 to 1.0 eV at a hydroxyl, and took 0.3 to 1.0 eV from a metal with trapped electrons, 0.2 ± 0.1 from a hydride's metal and 0.1 ± 0.2 from an O beside a vacancy. Beside a charged defect that was alone, with no free carriers, the shifts would be roughly 0.2 eV higher for each positive charge and lower for each negative one, which can be 100% of them, and that isn't added. The few drawn atoms leave the zero of the shifts with a hole unsure by about 0.04 eV, or 8% of a shift of 0.5 eV. In five defects' cells, a cutoff of 600 eV or four k-points moved r²SCAN's shifts by at most 0.01 eV, or 2% of their mean size. Between gases, such shifts were within about 5% of those of PySCF with all electrons, though each metal had only two or three gases. No larger cell was tried, and no second code has repeated a film.", "lab_check": "Against hydroxyls' measured O 1s shifts in eight crystalline hydroxides and oxyhydroxides, r²SCAN's were 14% (0.16 eV) off on average, mostly too small, which passes our bar of 25%. LAK's and HSE06's were 12% off. In amorphous InGaZnO₄, ZnGa₂O₄ and ZnAl₂O₄, seven separations of O 1s from a metal's line, less the same in that metal's own oxide, were 92% (0.23 eV) off in r²SCAN, which misses that bar, though the sources themselves scatter by 0.1 to 0.3 eV. The shifts of metal–metal bonds in GaSe and InSe had the right sign and were 33% too small, but are too few for a test. No shift at a vacancy or a hydride was checked.", "series": "XPS shifts: added H atoms in amorphous In–Ga–Zn oxide (In:Ga:Zn = 2:1:2)", "cell": {"name": "cell 5, site 126", "atoms_with_no_defect": "In28 Ga14 Zn28 O91", "side_Å": 12.76, "film's_density_g/cm³": 6.03}, "charge": "+1", "hydrogen_is": "a hydroxyl", "atoms_within_4_Å_of_the_defect_or_described_below,_by_their_numbers_in_this_cell,_xyz_in_Å": "H 161: 0.00 0.00 0.00; O 126: 0.95 -0.29 -0.17; O 134: -1.63 0.17 -0.08; O 118: 0.11 1.52 1.92; Ga 38: 1.23 -2.10 0.54; Ga 30: -1.85 -1.46 0.81; O 127: -0.29 -1.79 1.72; Zn 52: -1.55 1.87 0.92; In 20: 2.16 1.01 1.22; In 7: 1.13 -0.76 -2.37; Zn 53: -1.84 0.68 -1.94; O 91: -0.42 0.44 -3.17; O 133: 1.94 2.68 0.03; O 79: 2.32 -2.18 -1.26; O 140: 2.40 1.02 -2.40; O 147: -2.23 -2.72 -0.51; Zn 45: 0.06 -1.02 3.48; O 148: 0.44 -3.67 0.00; O 151: 1.87 -0.11 3.21; O 85: 2.72 -2.13 1.61; O 111: -0.18 -2.51 -2.87", "about_this_form": ["The film doesn't go back once this defect is undone, so its changes include a lasting rearrangement."], "atoms": [{"line": "O 1s of atom 126", "is": "a hydroxyl's O", "neighbours_(and_how_many_O_each_metal_has)": "Ga at 1.96 Å (5 O), In at 2.26 Å (6 O), In at 2.26 Å (6 O); H at 1.004 Å", "from_the_defect_Å": 1.0, "in_the_perfect_film": "Ga at 1.86 Å (5 O), In at 2.13 Å (5 O), In at 2.17 Å (6 O)", "moved_from_there_Å": 0.09, "initial-state_shift_in_r²SCAN_eV": 1.06, "of_which_the_change_from_the_perfect_film_eV": 1.32, "shift_with_the_hole_eV": {"r²SCAN": 1.67, "LAK": 1.8, "HSE06": 1.69}}, {"line": "Zn 2p of atom 52", "is": "the most changed metal within 4 Å", "neighbours": "O at 1.94, 1.97, 1.98 and 2.00 Å; nearest metal Ga at 3.00 Å", "from_the_defect_Å": 2.6, "in_the_perfect_film": "O at 1.94, 1.96, 2.01 and 2.03 Å; nearest metal Ga at 3.00 Å", "moved_from_there_Å": 0.22, "initial-state_shift_in_r²SCAN_eV": -0.12, "of_which_the_change_from_the_perfect_film_eV": -0.39, "shift_with_the_hole_eV": {"r²SCAN": -0.08, "LAK": -0.12, "HSE06": -0.09}}], "other_atoms_within_4_Å": {"columns": "the atom (and its neighbours), its distance from the defect in Å, its initial-state shift in r²SCAN, and the change in that from the perfect film, in eV", "rows": ["O 134 (GaZn2, was InGaZn2) 1.64 0.25 -0.63", "O 118 (InGaZn, was GaZn2) 2.45 -0.28 -0.45", "Ga 38 (5 O) 2.49 0.13 0.19", "Ga 30 (4 O) 2.49 0.16 -0.30", "O 127 (Ga2Zn) 2.50 -0.09 -0.08", "In 20 (6 O, was 5 O) 2.68 0.41 0.06", "In 7 (6 O) 2.74 0.18 0.18", "Zn 53 (4 O) 2.76 -0.13 -0.33", "O 91 (InGaZn) 3.23 -0.30 -0.03", "O 133 (InGaZn) 3.31 -0.27 -0.06", "O 79 (In2GaZn) 3.43 0.06 0.22", "O 140 (In2Ga) 3.55 -0.28 0.12", "O 147 (InGa2) 3.56 0.40 -0.14", "Zn 45 (4 O) 3.62 0.12 -0.01", "O 148 (InGa2) 3.70 0.09 0.02", "O 151 (InGa2Zn) 3.71 0.48 -0.36", "O 85 (InGa2) 3.81 0.13 -0.29", "O 111 (InGa2) 3.82 0.41 0.17"]}, "initial-state_shifts_in_r²SCAN_of_the_cell's_90_O_other_than_a_hydroxyl's": {"mean_change_from_the_perfect_film_of_the_12_within_4_Å_eV": -0.13, "greatest_eV": {"here": 0.88, "at_the_same_sites_in_the_perfect_film": 1.16}, "number_over_+0.8_eV": {"here": 1, "at_the_same_sites_in_the_perfect_film": 4}}, "rough_addition_to_the_shifts_beside_the_defect_if_it_were_alone,_with_no_background_or_free_carriers,_as_a_point_charge_in_the_film's_calculated_static_permittivity_eV": 0.2, "mean_seconds_for_one_hole_on_16_vCPUs,_with_the_last_two_starting_from_r²SCAN's_orbitals": {"the start in PBEsol": 238, "r²SCAN": 400, "LAK": 576, "HSE06": 2683}, "run_times": ["r²SCAN ground state, with core levels and field gradients, in VASP, 2 runs (161 to 162 atoms): 564 to 925 s each on 16 vCPUs (AMD EPYC, Intel Xeon).", "single points with a core hole in r²SCAN, then LAK, then HSE06, in VASP, 2 runs (162 atoms): 3,595 to 4,207 s each on 16 vCPUs (Intel Xeon).", "LAK ground state, with core levels and field gradients, in VASP (162 atoms): 660 s on 16 vCPUs (Intel Xeon).", "HSE06 ground state, with core levels and field gradients, in VASP (162 atoms): 2,302 s on 16 vCPUs (Intel Xeon)."]}